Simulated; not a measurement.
{"formula": "ZnSnP2", "space_group": "I-42d", "property": "relaxed structure and ground state", "method": {"name": "revPBE+D3", "program": "dft", "in_general": "The crystal is relaxed with density functional theory in a plane-wave PAW code, using revPBE+D3, with spin. That is revPBE, a GGA functional, with the D3(BJ) correction for dispersion forces. DFT starts from a learned potential's guess (PET-MAD or PET-OMat) where that lies near the starting structure, and from the starting structure too where the guess goes far. A few collinear magnetic orders are tried wherever a moment survives, and the relaxation keeps the starting symmetry unless such an order lowers it. All this is at 0 K, for perfectly ordered crystals, without zero-point energy, spin–orbit coupling or a Hubbard U."}, "structure": {"cell": {"a": 5.598, "c": 11.234}, "sites": [["Zn", "4a", 0, 0, 0], ["Sn", "4b", 0, 0, 0.5], ["P", "8d", 0.226, 0.25, 0.125]], "relaxed_in": "revPBE+D3", "starting_structure": "a calculated one from the Materials Project", "before_relaxation": {"space_group": "I-42d", "cell": {"a": 5.648, "c": 11.324}, "sites": [["Zn", "4a", 0, 0, 0], ["Sn", "4b", 0, 0, 0.5], ["P", "8d", 0.2286, 0.25, 0.125]]}}, "values": {"volume_Å3_per_atom": 22.0, "density_g_per_cm3": 4.64, "formation_energy_eV_per_atom": -0.122, "band_gap_eV": 1.03, "least_direct_gap_eV": 1.03, "magnetic_order": "none"}, "notes_on_the_results": {"notes": ["Relaxed ZnSnP₂: space group I-42d, 8 atoms in the primitive cell, 22.00 Å³ per atom, 4.64 g/cm³", "Neighbours: Zn has 4 P at 2.35 Å [ZnP₄ tetrahedron]. Sn has 4 P at 2.51 Å [SnP₄ tetrahedron]. P has 2 Zn at 2.35 Å and 2 Sn at 2.51 Å. The shortest Zn–Sn distance is 3.96 Å, Zn–Zn 3.96 Å and Sn–Sn 3.96 Å.", "Formation energy: −0.122 eV per atom, from hcp Zn (space group P6_3/mmc), white Sn (space group I4_1/amd; revPBE+D3 puts this form 96 meV per atom lower than grey Sn) and black P (space group Cmce; measured enthalpies start from red P or else from white P, which lies higher).", "Magnetism: no moments survive from a start with parallel spins.", "Band gap (revPBE+D3): 1.03 eV, direct, at Γ."]}, "run_times": {"this_calculation": ["revPBE+D3 single point, 2 runs (8 atoms): 10 s (245 k-points) and 13 s (75 k-points, spin-polarised) on 4 vCPUs (Intel Xeon).", "revPBE+D3 relaxation (8 atoms, 5×5×5 k-mesh, 5 steps): 26 s on 4 vCPUs (Intel Xeon).", "revPBE+D3 single point with band energies, 2 runs (8 atoms, 75 k-points): 5 s (bands at 16 k-points) and 15 s (bands at 38 k-points) on 4 vCPUs.", "s-dftd3, D3 dispersion energies at several volumes (8 atoms): 1 s on 4 vCPUs (AMD EPYC).", "Together these used 4.7 vCPU-minutes."]}}